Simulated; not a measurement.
{"formula": "Pt6GaSn", "space_group": "P4/mmm", "property": "orbital make-up of the electronic states", "method": {"name": "r²SCAN, with Löwdin's projections of the states", "program": "our DFT code", "known_error": "In our tests on 61 crystals, our DFT code and VASP agreed within 0.05 eV on a centre and 1 point on a share nine times in ten, but another choice of orbitals often changes a share by 10 to 60% of itself, and typically moves a centre by 0.1 eV, or by 0.3 for an early metal's d and 0.7 for a metal's p."}, "notes": ["Our DFT code projects the states on free atoms' orbitals, made orthogonal by Löwdin's method, and our own script averages over energy, so counts and shares are approximate.", "A shell's centre is the mean energy of the middle 80% of its filled states, over all its element's atoms, and its marks are the means around their 10% and 90% points. Its count includes its share of the bonds, so a formally empty shell has one too.", "Energies are from the Fermi level, and states are counted down to −12 eV, or −17 for Ga 4s, Ga 4p, Sn 5s and Sn 5p. A shell may have gaps between its marks, so its centre is a mean and needn't be a level. Weight in a distant band can pull a mark far out, and the centre too.", "Densities of states are of both spins, and are converged to about 5%, except beside narrow peaks and in dips. Those at the Fermi level are averaged over about 0.1 eV, so beside a steep edge they take in its tail.", "The rest of the states lies in shells that aren't named, such as most elements' outer s, or in no orbital, as between the atoms. Most metals' empty p shells aren't projected on, so their neighbours' counts and shares take in part of that weight.", "These states are calculated without spin–orbit coupling, which would split Pt 5d and Sn 5p."], "caution": "The crystal's structure or ground state is in some doubt; see the notes after the results.", "values": {"filled_shells": {"Pt 5d": {"electrons_per_atom": 9.0, "centre_eV": -3.42, "lower_mark_eV": -5.9, "upper_mark_eV": -1.1}, "Ga 4s": {"electrons_per_atom": 1.3, "centre_eV": -6.83, "lower_mark_eV": -9.6, "upper_mark_eV": -0.8}, "Ga 4p": {"electrons_per_atom": 2.1, "centre_eV": -5.01, "lower_mark_eV": -7.8, "upper_mark_eV": -1.9}, "Sn 5s": {"electrons_per_atom": 1.4, "centre_eV": -7.94, "lower_mark_eV": -10.8, "upper_mark_eV": -0.9}, "Sn 5p": {"electrons_per_atom": 2.5, "centre_eV": -5.31, "lower_mark_eV": -7.8, "upper_mark_eV": -2.0}}, "states_at_the_fermi_level_per_eV_per_atom": 0.48, "mean_states_per_eV_per_atom_in_ranges_from_the_fermi_level": {"−1.5 to 0 eV": 0.8, "−0.3 to 0 eV": 0.58, "0 to 0.3 eV": 0.36, "0 to 1.5 eV": 0.33}, "shares_at_the_fermi_level_percent": {"Pt 5d": 99, "the rest": 1}, "states_at_the_fermi_level_per_eV_per_atom_of_its_element": {"Pt 5d": 0.63, "Ga 4s": 0.002, "Ga 4p": 0.01, "Sn 5s": 0.001, "Sn 5p": 0.011}}, "structure": {"cell": {"a": 3.969, "c": 7.929}, "sites": [["Pt", "1a", 0, 0, 0], ["Pt", "1b", 0, 0, 0.5], ["Pt", "4i", 0, 0.5, 0.2411], ["Ga", "1c", 0.5, 0.5, 0], ["Sn", "1d", 0.5, 0.5, 0.5]], "relaxed_in": "r²SCAN", "starting_structure": "a calculated one from the Alexandria database"}, "ground_state": {"method": "r²SCAN", "program": "our DFT code", "energy_above_hull_meV_per_atom": 3, "magnetic_order": "none"}, "notes_on_the_results": {"notes": ["Within 1.5 eV of the Fermi level the density of states, per eV and atom and averaged over about 0.1 eV, is highest (1.29) at the lower end of that range. Within 1.5 eV of the Fermi level it is lowest (0.10) at +0.55 eV.", "The remaining notes are on the crystal's structure and ground state.", "Learned potentials relaxed some other structures of this formula and put them higher, and DFT didn't calculate them, so one may still be lower."]}, "run_times": {"this_property": ["Our DFT code, r²SCAN single point with density of states (8 atoms, 405 k-points, 2,601-point k-mesh for the density of states): 17 s on 16 vCPUs (AMD EPYC)."]}}